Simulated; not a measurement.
{"material": "amorphous ZrO₂ on InP", "family": "amorphous insulators on silicon, germanium and other cubic channels", "design": {"channel": "InP", "host": "Zr", "guest": null, "share": 0.3, "nitrogen": 0}, "what": "one periodic stack of amorphous ZrO₂ and InP(001), with two interfaces", "formula": "In48Zr46O104P40", "method": "A stack is periodic, with two abrupt interfaces on InP(001), and has no native oxide, interlayer, hydrogen or fixed charge. Both of the channel's faces end in In. The insulator has just enough extra anions to take the electrons of the faces' cut bonds. The insulator was melted and quenched between the faces by the learned potential PET-MAD, with every mass set to 25 u, under restraints that keep the channel whole, its back bonds free of anions, the anions apart and the film unpolarised. Then r²SCAN relaxed it for up to about eight steps at one k-point, with the channel's inner planes held, and lined up the two sides by the potentials at their atoms. The insulator's edges are medians over 6 cells of the glass alone, which PET-MAD quenched and r²SCAN relaxed. They are from PBE0 with 1/ε∞ of exact exchange, in one snapshot of PET-MAD's zero-point and 300 K vibrations. The channel's edges are HSE06's at r²SCAN's lattice, with the valence edge raised as spin–orbit coupling raises r²SCAN's. The code is our DFT code, but for the channel's lattice and spin–orbit shift and the glass's ε∞, which are VASP's.", "check_against_measurements": {"summary": "This method failed its check, against internal photoemission from one group on 12 channels and photoemission from seven groups on silicon. Between channels, a change in the insulator's conduction edge over the channel's valence edge was 0.68 eV off (root mean square), where 0.5 was allowed and predicting no change gives 0.70. A change of insulator was 0.69 eV off for electrons, against 0.64, and 0.87 for holes, against 0.92. Without silica, both were about twice as far off as predicting no change. Against internal photoemission, the conduction edges of insulators other than silica lay 0.5 eV too low on silicon, on average, and 0.5 eV too high on germanium. Barriers for holes were 0.7 eV too high on average, and Al₂O₃'s and HfO₂'s on silicon 0.9 to 2.3 eV too high. Nine of the alloy channels weren't compared, SiGe among them. The channel's gap, which the barrier for electrons subtracts, is unchecked, as are the density, the permittivity and the bonds.", "properties": {}}, "caveats": ["The potential feels no long-range field, and it sets where the ions near the interface end up, and so the interface's dipole. Melting eight pairs again in r²SCAN moved their mean barriers by up to 0.7 eV, and the standard errors leave that out.", "A stack has a gap if r²SCAN gives it over 0.3 eV at its one k-point. The others are averaged in, and the mean is unsound if they are the majority.", "By our own rule, a cell is partly crystallised if its cations' strongest Bragg peak is over half a perfect crystal's. Glassy ones have 0.15 to 0.4 of it, and some lie between.", "The hybrid's gaps of these glasses can miss those of real films by about 2 eV either way. Silica's is 9.9 eV against a measured 8.9 (Afanas'ev and Stesmans, 2000)."], "this_stack": {"electron_barrier_ev": 1.942, "hole_barrier_ev": 2.177, "r2scan_gap_at_one_k_point_ev": 1.787}, "mean_of_all_stacks": {"electron_barrier_ev": 2.071, "hole_barrier_ev": 2.048, "percent_with_a_gap": 100.0}, "partly_crystallised": false, "strongest_bragg_peak_of_the_cations": 0.166, "mean_atom_of_the_channel_faces": {"bonds_to_insulator_anions": 2.375, "bonds_to_insulator_cations": 0.0, "bonds_along_the_face": 0.0, "share_with_under_four_bonds": 0.0}, "largest_force_left_ev_angstrom": 0.024, "quench_ps": 13.8, "structure_from_learned_potential": {"lattice_angstrom": [[11.81, 0.0, 0.0], [0.0, 11.81, 0.0], [0.0, 0.0, 31.521]], "sites_fractional": [["In", 0.0256, 0.0038, 0.4675], ["In", 0.2628, 0.2587, 0.4726], ["In", 0.0385, 0.521, 0.4692], ["In", 0.2645, 0.7477, 0.4695], ["In", 0.516, 0.0026, 0.4706], ["In", 0.7641, 0.2058, 0.4795], ["In", 0.5083, 0.5023, 0.4647], ["In", 0.7366, 0.7423, 0.4647], ["P", 0.1326, 0.3748, 0.4226], ["P", 0.3852, 0.1315, 0.4242], ["P", 0.1346, 0.868, 0.421], ["P", 0.382, 0.6264, 0.4189], ["P", 0.6436, 0.3598, 0.4305], ["P", 0.8916, 0.125, 0.4221], ["P", 0.6283, 0.88, 0.4186], ["P", 0.8873, 0.6299, 0.4254], ["In", 0.0041, 0.2561, 0.3745], ["In", 0.2568, 0.0048, 0.3766], ["In", 0.002, 0.7536, 0.3744], ["In", 0.2532, 0.5017, 0.3745], ["In", 0.5082, 0.2551, 0.377], ["In", 0.7572, 0.0058, 0.3749], ["In", 0.5026, 0.7542, 0.3734], ["In", 0.7551, 0.4971, 0.379], ["P", 0.125, 0.125, 0.3278], ["P", 0.375, 0.375, 0.3278], ["P", 0.125, 0.625, 0.3278], ["P", 0.375, 0.875, 0.3278], ["P", 0.625, 0.125, 0.3278], ["P", 0.875, 0.375, 0.3278], ["P", 0.625, 0.625, 0.3278], ["P", 0.875, 0.875, 0.3278], ["In", 0.0, 0.0, 0.281], ["In", 0.25, 0.25, 0.281], ["In", 0.0, 0.5, 0.281], ["In", 0.25, 0.75, 0.281], ["In", 0.5, 0.0, 0.281], ["In", 0.75, 0.25, 0.281], ["In", 0.5, 0.5, 0.281], ["In", 0.75, 0.75, 0.281], ["P", 0.125, 0.375, 0.2342], ["P", 0.375, 0.125, 0.2342], ["P", 0.125, 0.875, 0.2342], ["P", 0.375, 0.625, 0.2342], ["P", 0.625, 0.375, 0.2342], ["P", 0.875, 0.125, 0.2342], ["P", 0.625, 0.875, 0.2342], ["P", 0.875, 0.625, 0.2342], ["In", 0.0, 0.25, 0.1873], ["In", 0.25, 0.0, 0.1873], ["In", 0.0, 0.75, 0.1873], ["In", 0.25, 0.5, 0.1873], ["In", 0.5, 0.25, 0.1873], ["In", 0.75, 0.0, 0.1873], ["In", 0.5, 0.75, 0.1873], ["In", 0.75, 0.5, 0.1873], ["P", 0.125, 0.125, 0.1405], ["P", 0.375, 0.375, 0.1405], ["P", 0.125, 0.625, 0.1405], ["P", 0.375, 0.875, 0.1405], ["P", 0.625, 0.125, 0.1405], ["P", 0.875, 0.375, 0.1405], ["P", 0.625, 0.625, 0.1405], ["P", 0.875, 0.875, 0.1405], ["In", 0.9996, 0.9963, 0.0912], ["In", 0.2502, 0.2445, 0.0921], ["In", 0.0003, 0.4986, 0.0943], ["In", 0.2564, 0.7438, 0.0923], ["In", 0.4939, 0.0055, 0.0927], ["In", 0.749, 0.2495, 0.0917], ["In", 0.4953, 0.5086, 0.0937], ["In", 0.7521, 0.7475, 0.0931], ["P", 0.12, 0.3705, 0.0465], ["P", 0.3667, 0.123, 0.0394], ["P", 0.1198, 0.8555, 0.045], ["P", 0.3899, 0.6365, 0.042], ["P", 0.6165, 0.3814, 0.0481], ["P", 0.8753, 0.1222, 0.0433], ["P", 0.6271, 0.88, 0.0506], ["P", 0.8747, 0.6167, 0.0441], ["In", 0.9738, 0.2757, 0.9982], ["In", 0.2352, 0.9828, 0.9965], ["In", 0.0289, 0.7025, 0.9966], ["In", 0.2658, 0.4896, 0.0069], ["In", 0.4894, 0.2702, 0.9969], ["In", 0.7232, 0.0177, 0.9974], ["In", 0.5082, 0.8036, 0.9896], ["In", 0.7507, 0.4868, 0.9988], ["O", 0.7378, 0.5437, 0.9379], ["Zr", 0.1279, 0.593, 0.9074], ["O", 0.2902, 0.8952, 0.6633], ["Zr", 0.42, 0.7891, 0.6393], ["O", 0.1018, 0.0128, 0.957], ["Zr", 0.7682, 0.9635, 0.5424], ["O", 0.2272, 0.0604, 0.7017], ["O", 0.6511, 0.7503, 0.7563], ["O", 0.8622, 0.4586, 0.7094], ["O", 0.2941, 0.7042, 0.6061], ["O", 0.9017, 0.9439, 0.5068], ["O", 0.5637, 0.3244, 0.6986], ["O", 0.3804, 0.2581, 0.8702], ["Zr", 0.981, 0.5262, 0.5769], ["O", 0.6663, 0.5709, 0.6864], ["Zr", 0.6618, 0.925, 0.7862], ["O", 0.5599, 0.9796, 0.7355], ["Zr", 0.2779, 0.5536, 0.6456], ["O", 0.7727, 0.0061, 0.8459], ["Zr", 0.2664, 0.7511, 0.739], ["O", 0.6179, 0.627, 0.4888], ["Zr", 0.1851, 0.0248, 0.6392], ["Zr", 0.7134, 0.1746, 0.8353], ["Zr", 0.2829, 0.9838, 0.5256], ["Zr", 0.4123, 0.2812, 0.6681], ["O", 0.2317, 0.7655, 0.8063], ["O", 0.4125, 0.7113, 0.8539], ["Zr", 0.6285, 0.4373, 0.8213], ["Zr", 0.1421, 0.7426, 0.5774], ["Zr", 0.2214, 0.9543, 0.8152], ["Zr", 0.9693, 0.3067, 0.8782], ["O", 0.6101, 0.1422, 0.8881], ["O", 0.4295, 0.6203, 0.6629], ["O", 0.6482, 0.0125, 0.5933], ["O", 0.1222, 0.2817, 0.8548], ["O", 0.8509, 0.194, 0.5378], ["O", 0.5097, 0.9279, 0.8863], ["Zr", 0.5347, 0.6616, 0.7221], ["O", 0.9229, 0.7204, 0.6657], ["O", 0.7751, 0.459, 0.7831], ["O", 0.1667, 0.5988, 0.7611], ["Zr", 0.9363, 0.1673, 0.5897], ["Zr", 0.2978, 0.4924, 0.538], ["O", 0.4361, 0.1541, 0.7103], ["O", 0.6393, 0.8087, 0.8357], ["O", 0.3513, 0.3768, 0.9667], ["O", 0.3031, 0.9199, 0.7602], ["O", 0.3147, 0.4174, 0.6021], ["O", 0.8232, 0.9859, 0.9394], ["O", 0.8705, 0.5102, 0.6266], ["Zr", 0.6867, 0.919, 0.8994], ["O", 0.1059, 0.1331, 0.5868], ["O", 0.3166, 0.4212, 0.6905], ["O", 0.385, 0.6383, 0.7634], ["O", 0.151, 0.555, 0.5886], ["O", 0.6724, 0.0622, 0.5007], ["O", 0.1758, 0.0858, 0.4941], ["O", 0.5758, 0.5168, 0.7606], ["Zr", 0.1076, 0.1349, 0.7342], ["O", 0.1307, 0.6008, 0.842], ["Zr", 0.5733, 0.6785, 0.8752], ["Zr", 0.252, 0.2529, 0.8186], ["O", 0.8848, 0.0066, 0.5934], ["O", 0.3018, 0.9604, 0.8716], ["O", 0.0514, 0.4118, 0.7742], ["O", 0.8838, 0.2474, 0.8186], ["O", 0.0888, 0.4775, 0.6844], ["O", 0.1273, 0.0917, 0.7957], ["O", 0.5654, 0.0617, 0.814], ["O", 0.926, 0.6474, 0.761], ["O", 0.0307, 0.3492, 0.604], ["Zr", 0.9709, 0.0668, 0.9249], ["Zr", 0.201, 0.435, 0.7436], ["Zr", 0.6653, 0.9377, 0.6532], ["O", 0.8294, 0.8609, 0.787], ["Zr", 0.9031, 0.3494, 0.7666], ["O", 0.8678, 0.2295, 0.6441], ["O", 0.3788, 0.8835, 0.4865], ["O", 0.0545, 0.8844, 0.8177], ["O", 0.4257, 0.7992, 0.7102], ["Zr", 0.4826, 0.0616, 0.5915], ["O", 0.8224, 0.9489, 0.6846], ["O", 0.2813, 0.5108, 0.8903], ["O", 0.143, 0.5757, 0.9724], ["O", 0.1977, 0.6678, 0.6835], ["O", 0.9652, 0.4752, 0.891], ["O", 0.493, 0.7156, 0.9309], ["O", 0.6981, 0.3397, 0.8653], ["Zr", 0.7525, 0.6631, 0.6405], ["Zr", 0.7853, 0.6905, 0.7961], ["O", 0.0212, 0.236, 0.9357], ["O", 0.9497, 0.4706, 0.521], ["O", 0.21, 0.7383, 0.9065], ["O", 0.9092, 0.6957, 0.8419], ["O", 0.0185, 0.0466, 0.6651], ["O", 0.9802, 0.6944, 0.5723], ["O", 0.7087, 0.59, 0.8451], ["Zr", 0.356, 0.8205, 0.9048], ["O", 0.374, 0.4046, 0.4902], ["Zr", 0.6051, 0.1635, 0.7358], ["O", 0.6148, 0.2791, 0.7906], ["O", 0.7269, 0.7547, 0.9053], ["O", 0.6808, 0.1043, 0.6815], ["Zr", 0.0537, 0.715, 0.8027], ["O", 0.6378, 0.1673, 0.978], ["O", 0.6932, 0.8163, 0.5248], ["O", 0.0875, 0.785, 0.7382], ["O", 0.6176, 0.9211, 0.9577], ["O", 0.3373, 0.1033, 0.8137], ["O", 0.4882, 0.9683, 0.6498], ["O", 0.6723, 0.6191, 0.5891], ["O", 0.1902, 0.8344, 0.5276], ["O", 0.999, 0.0559, 0.8652], ["Zr", 0.456, 0.0769, 0.8616], ["O", 0.7783, 0.829, 0.6167], ["Zr", 0.5723, 0.694, 0.5484], ["Zr", 0.9295, 0.0005, 0.8095], ["O", 0.9762, 0.6831, 0.9327], ["Zr", 0.029, 0.6453, 0.7076], ["O", 0.4329, 0.5905, 0.5376], ["O", 0.2597, 0.2035, 0.6426], ["O", 0.216, 0.2626, 0.7531], ["O", 0.6102, 0.772, 0.6649], ["O", 0.4394, 0.0679, 0.5285], ["Zr", 0.3925, 0.9821, 0.7099], ["O", 0.1862, 0.5985, 0.5028], ["O", 0.2109, 0.3248, 0.5329], ["O", 0.8348, 0.1969, 0.897], ["Zr", 0.9479, 0.3814, 0.6644], ["O", 0.3075, 0.006, 0.5894], ["Zr", 0.4082, 0.3984, 0.9046], ["Zr", 0.8443, 0.6194, 0.8998], ["O", 0.7424, 0.0809, 0.7692], ["O", 0.0974, 0.8741, 0.6161], ["Zr", 0.3012, 0.5986, 0.8239], ["O", 0.8214, 0.3383, 0.9718], ["O", 0.9904, 0.2579, 0.7132], ["O", 0.9542, 0.0599, 0.7488], ["O", 0.2945, 0.4264, 0.8009], ["O", 0.3561, 0.8806, 0.9661], ["O", 0.4956, 0.8151, 0.5825], ["O", 0.5522, 0.3529, 0.9371], ["Zr", 0.6997, 0.2645, 0.9304], ["Zr", 0.851, 0.1207, 0.6998], ["O", 0.4785, 0.2136, 0.6152], ["Zr", 0.9334, 0.8892, 0.6404], ["O", 0.5048, 0.5041, 0.8619], ["Zr", 0.1887, 0.2886, 0.5937], ["Zr", 0.6849, 0.4303, 0.7222], ["O", 0.7692, 0.2653, 0.7279]]}, "structure_after_r2scan": {"lattice_angstrom": [[11.81, 0.0, 0.0], [0.0, 11.81, 0.0], [0.0, 0.0, 31.521]], "sites_fractional": [["In", 0.0232, 0.0045, 0.4676], ["In", 0.2627, 0.2601, 0.4729], ["In", 0.038, 0.522, 0.4696], ["In", 0.2642, 0.7489, 0.4703], ["In", 0.5131, 0.0027, 0.4706], ["In", 0.7604, 0.209, 0.4784], ["In", 0.509, 0.5031, 0.4648], ["In", 0.7351, 0.7439, 0.466], ["P", 0.1325, 0.3754, 0.423], ["P", 0.3845, 0.1326, 0.4244], ["P", 0.1335, 0.868, 0.4216], ["P", 0.3817, 0.6269, 0.4195], ["P", 0.644, 0.3611, 0.4301], ["P", 0.8907, 0.1267, 0.4221], ["P", 0.6279, 0.8799, 0.419], ["P", 0.8863, 0.631, 0.4263], ["In", 0.0047, 0.2565, 0.3745], ["In", 0.2562, 0.0045, 0.3769], ["In", 0.0017, 0.7533, 0.3745], ["In", 0.2532, 0.502, 0.3747], ["In", 0.5079, 0.2552, 0.3768], ["In", 0.7573, 0.0054, 0.3751], ["In", 0.5027, 0.7542, 0.3736], ["In", 0.7558, 0.4986, 0.3788], ["P", 0.125, 0.125, 0.3278], ["P", 0.375, 0.375, 0.3278], ["P", 0.125, 0.625, 0.3278], ["P", 0.375, 0.875, 0.3278], ["P", 0.625, 0.125, 0.3278], ["P", 0.875, 0.375, 0.3278], ["P", 0.625, 0.625, 0.3278], ["P", 0.875, 0.875, 0.3278], ["In", 0.0, 0.0, 0.281], ["In", 0.25, 0.25, 0.281], ["In", 0.0, 0.5, 0.281], ["In", 0.25, 0.75, 0.281], ["In", 0.5, 0.0, 0.281], ["In", 0.75, 0.25, 0.281], ["In", 0.5, 0.5, 0.281], ["In", 0.75, 0.75, 0.281], ["P", 0.125, 0.375, 0.2342], ["P", 0.375, 0.125, 0.2342], ["P", 0.125, 0.875, 0.2342], ["P", 0.375, 0.625, 0.2342], ["P", 0.625, 0.375, 0.2342], ["P", 0.875, 0.125, 0.2342], ["P", 0.625, 0.875, 0.2342], ["P", 0.875, 0.625, 0.2342], ["In", 0.0, 0.25, 0.1873], ["In", 0.25, 0.0, 0.1873], ["In", 0.0, 0.75, 0.1873], ["In", 0.25, 0.5, 0.1873], ["In", 0.5, 0.25, 0.1873], ["In", 0.75, 0.0, 0.1873], ["In", 0.5, 0.75, 0.1873], ["In", 0.75, 0.5, 0.1873], ["P", 0.125, 0.125, 0.1405], ["P", 0.375, 0.375, 0.1405], ["P", 0.125, 0.625, 0.1405], ["P", 0.375, 0.875, 0.1405], ["P", 0.625, 0.125, 0.1405], ["P", 0.875, 0.375, 0.1405], ["P", 0.625, 0.625, 0.1405], ["P", 0.875, 0.875, 0.1405], ["In", 0.9963, 0.9997, 0.0914], ["In", 0.2476, 0.2466, 0.0921], ["In", 0.9975, 0.5007, 0.0939], ["In", 0.2535, 0.7463, 0.0922], ["In", 0.4915, 0.0069, 0.0925], ["In", 0.7468, 0.2517, 0.0916], ["In", 0.4922, 0.5116, 0.0937], ["In", 0.7501, 0.749, 0.0937], ["P", 0.1143, 0.3699, 0.0464], ["P", 0.3611, 0.1233, 0.0391], ["P", 0.1132, 0.8571, 0.0457], ["P", 0.386, 0.6393, 0.0415], ["P", 0.6116, 0.3827, 0.0484], ["P", 0.8703, 0.1241, 0.043], ["P", 0.6237, 0.8794, 0.0511], ["P", 0.8679, 0.6175, 0.044], ["In", 0.9653, 0.2781, 0.9976], ["In", 0.2237, 0.9858, 0.9966], ["In", 0.0198, 0.7067, 0.9972], ["In", 0.257, 0.4933, 0.0079], ["In", 0.4818, 0.2733, 0.9978], ["In", 0.7149, 0.0201, 0.9978], ["In", 0.4996, 0.8074, 0.9906], ["In", 0.7408, 0.4903, 0.9979], ["O", 0.7231, 0.5474, 0.9369], ["Zr", 0.1172, 0.5972, 0.9091], ["O", 0.2857, 0.9002, 0.663], ["Zr", 0.415, 0.7926, 0.6404], ["O", 0.0883, 0.0156, 0.9576], ["Zr", 0.7632, 0.9707, 0.5415], ["O", 0.2188, 0.0624, 0.7023], ["O", 0.6394, 0.748, 0.7597], ["O", 0.8473, 0.4541, 0.709], ["O", 0.2888, 0.7096, 0.6076], ["O", 0.8962, 0.9454, 0.5061], ["O", 0.5535, 0.3232, 0.6993], ["O", 0.3661, 0.2608, 0.8714], ["Zr", 0.975, 0.5322, 0.5772], ["O", 0.6581, 0.5733, 0.688], ["Zr", 0.649, 0.9235, 0.789], ["O", 0.5506, 0.9796, 0.7378], ["Zr", 0.2743, 0.5572, 0.6456], ["O", 0.7592, 0.0066, 0.8471], ["Zr", 0.2595, 0.7534, 0.7411], ["O", 0.6148, 0.6294, 0.49], ["Zr", 0.178, 0.0289, 0.6397], ["Zr", 0.7026, 0.1772, 0.8367], ["Zr", 0.2805, 0.986, 0.5259], ["Zr", 0.4009, 0.2803, 0.671], ["O", 0.2215, 0.7701, 0.8082], ["O", 0.3986, 0.7127, 0.8564], ["Zr", 0.6172, 0.4406, 0.8221], ["Zr", 0.137, 0.7471, 0.5782], ["Zr", 0.2083, 0.958, 0.8157], ["Zr", 0.9567, 0.3122, 0.8786], ["O", 0.5993, 0.1458, 0.8892], ["O", 0.4253, 0.6227, 0.6635], ["O", 0.6433, 0.0162, 0.5939], ["O", 0.1091, 0.287, 0.8552], ["O", 0.8411, 0.1913, 0.538], ["O", 0.4915, 0.9384, 0.8894], ["Zr", 0.5252, 0.6625, 0.7236], ["O", 0.9174, 0.7248, 0.666], ["O", 0.7648, 0.4669, 0.7832], ["O", 0.1584, 0.6027, 0.7634], ["Zr", 0.9285, 0.1706, 0.5898], ["Zr", 0.296, 0.494, 0.5376], ["O", 0.4267, 0.1545, 0.7133], ["O", 0.6139, 0.8194, 0.8395], ["O", 0.3418, 0.38, 0.9677], ["O", 0.293, 0.9225, 0.761], ["O", 0.3053, 0.4226, 0.6014], ["O", 0.8113, 0.9897, 0.9394], ["O", 0.864, 0.5164, 0.6268], ["Zr", 0.6703, 0.9237, 0.9001], ["O", 0.0977, 0.1373, 0.5867], ["O", 0.3065, 0.4243, 0.6909], ["O", 0.377, 0.6415, 0.7657], ["O", 0.1426, 0.5632, 0.5909], ["O", 0.6683, 0.0663, 0.4994], ["O", 0.1748, 0.0868, 0.4936], ["O", 0.562, 0.5147, 0.7608], ["Zr", 0.0983, 0.139, 0.734], ["O", 0.1203, 0.6061, 0.8438], ["Zr", 0.561, 0.6807, 0.8766], ["Zr", 0.2373, 0.2544, 0.8187], ["O", 0.88, 0.0087, 0.5926], ["O", 0.2843, 0.9632, 0.8723], ["O", 0.0405, 0.4142, 0.7744], ["O", 0.8712, 0.2536, 0.819], ["O", 0.0759, 0.4812, 0.6866], ["O", 0.1205, 0.1008, 0.7956], ["O", 0.5544, 0.0675, 0.815], ["O", 0.9203, 0.6475, 0.7601], ["O", 0.0236, 0.3534, 0.6038], ["Zr", 0.9587, 0.0682, 0.924], ["Zr", 0.1911, 0.4393, 0.7442], ["Zr", 0.6592, 0.9402, 0.6539], ["O", 0.8156, 0.8585, 0.7884], ["Zr", 0.8922, 0.3533, 0.7668], ["O", 0.8596, 0.2324, 0.6442], ["O", 0.3787, 0.883, 0.4879], ["O", 0.0415, 0.888, 0.8155], ["O", 0.4171, 0.8006, 0.7112], ["Zr", 0.4772, 0.0638, 0.5924], ["O", 0.8169, 0.9533, 0.6845], ["O", 0.2702, 0.5149, 0.8921], ["O", 0.1313, 0.5772, 0.9741], ["O", 0.1945, 0.6674, 0.6853], ["O", 0.953, 0.4795, 0.8921], ["O", 0.4831, 0.7206, 0.9319], ["O", 0.6871, 0.344, 0.866], ["Zr", 0.744, 0.6658, 0.6415], ["Zr", 0.7789, 0.683, 0.7944], ["O", 0.0098, 0.238, 0.9351], ["O", 0.9484, 0.4733, 0.5215], ["O", 0.1969, 0.7431, 0.9099], ["O", 0.8981, 0.6938, 0.8411], ["O", 0.0118, 0.0511, 0.665], ["O", 0.9747, 0.7003, 0.5716], ["O", 0.6952, 0.5946, 0.8446], ["Zr", 0.3432, 0.8258, 0.906], ["O", 0.3771, 0.4054, 0.4917], ["Zr", 0.5971, 0.1621, 0.7384], ["O", 0.6062, 0.2827, 0.7911], ["O", 0.7165, 0.7595, 0.9054], ["O", 0.6716, 0.1045, 0.6835], ["Zr", 0.0452, 0.7177, 0.8031], ["O", 0.6307, 0.1714, 0.9791], ["O", 0.6871, 0.822, 0.525], ["O", 0.0819, 0.7884, 0.7384], ["O", 0.6055, 0.9261, 0.9587], ["O", 0.3262, 0.1061, 0.8145], ["O", 0.4831, 0.9712, 0.651], ["O", 0.6623, 0.6248, 0.5904], ["O", 0.189, 0.8363, 0.5284], ["O", 0.9855, 0.0537, 0.8642], ["Zr", 0.4426, 0.0836, 0.8623], ["O", 0.7717, 0.8309, 0.6179], ["Zr", 0.5662, 0.7008, 0.5486], ["Zr", 0.9116, 0.0009, 0.8088], ["O", 0.9635, 0.6862, 0.9337], ["Zr", 0.0244, 0.6506, 0.7073], ["O", 0.4267, 0.5977, 0.5385], ["O", 0.2468, 0.2089, 0.6442], ["O", 0.2068, 0.2677, 0.7524], ["O", 0.605, 0.7755, 0.6667], ["O", 0.4372, 0.0686, 0.5292], ["Zr", 0.3841, 0.9835, 0.7111], ["O", 0.1846, 0.5987, 0.503], ["O", 0.2087, 0.3268, 0.5327], ["O", 0.8227, 0.199, 0.8969], ["Zr", 0.9394, 0.3852, 0.6643], ["O", 0.3007, 0.0142, 0.5896], ["Zr", 0.3957, 0.4008, 0.9057], ["Zr", 0.8329, 0.6247, 0.9002], ["O", 0.7346, 0.0797, 0.7722], ["O", 0.0914, 0.8778, 0.6169], ["Zr", 0.29, 0.6001, 0.8256], ["O", 0.8134, 0.3429, 0.9711], ["O", 0.9799, 0.2611, 0.7134], ["O", 0.9449, 0.0636, 0.7491], ["O", 0.2814, 0.429, 0.8021], ["O", 0.346, 0.8831, 0.9675], ["O", 0.4898, 0.8218, 0.5837], ["O", 0.5415, 0.3555, 0.9378], ["Zr", 0.6892, 0.2679, 0.9309], ["Zr", 0.8425, 0.1249, 0.6999], ["O", 0.4659, 0.2136, 0.6178], ["Zr", 0.9263, 0.8928, 0.6402], ["O", 0.4923, 0.5059, 0.8623], ["Zr", 0.1814, 0.2905, 0.5935], ["Zr", 0.672, 0.4297, 0.7226], ["O", 0.7583, 0.264, 0.7298]]}, "definitions": "The barrier for holes is the channel's valence edge less the insulator's, and that for electrons is the insulator's conduction edge less the channel's. By our own rule, the glass's valence edge passes over one filled level for every 20 anions, which in oxides usually puts it 0.2 to 0.7 eV under the highest, and with nitrogen can put it further. Its conduction edge passes over up to as many empty levels that are spread over fewer than ten atoms.", "run_times": ["r²SCAN and HSE06 on the channel's crystal in our DFT code (8 atoms): 28 s on 16 vCPUs (AMD EPYC).", "melt, quench and vibrations of the glass with PET-MAD, 6 runs (99 atoms): 888 to 1,535 s each on 4 vCPUs (AMD EPYC, Intel Xeon).", "r²SCAN relaxation of the glass in our DFT code, 6 runs (99 atoms): 70 to 394 s each on 16 vCPUs (AMD EPYC, Intel Xeon).", "levels of the glass in our DFT code, once with HSE06 and twice with dielectric-dependent PBE0, 6 runs (99 atoms): 195 to 486 s each on 16 vCPUs (AMD EPYC, Intel Xeon).", "melt and quench of the insulator on the channel with PET-MAD, 10 runs (238 atoms): 1,164 to 1,743 s each on 16 vCPUs (AMD EPYC).", "r²SCAN relaxation of the stack in our DFT code, 10 runs (238 atoms): 223 to 431 s each on 16 vCPUs (AMD EPYC, Intel Xeon)."]}